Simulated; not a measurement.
{"step": "W(CH3)6* → W(CH3)5* + CH3*", "face": "tetragonal WSi₂(112)", "about": "Part of a network of reactions for the thermal atomic layer deposition of WSi2 on itself. The slab was cut from the crystal at rev-vdW-DF2's lattice (a = 3.226, c = 7.858 Å), and is 8.4 Å thick, with its lowest 57% of atoms held and Si outermost. In rev-vdW-DF2 it had the lowest surface energy of 19 endings of 9 low-index faces that aren't polar, each in its smallest cell, at chemical potentials midway between those of the film's equilibria with its two neighbouring solids. In rev-vdW-DF2's tests of this slab with Cl, CO and an adatom, a finer k-mesh than the energies' moved an energy of adsorption by up to 0.005 eV (0.3%), a wider cell (where the site was the same) by 0.04 eV (2.4%), and more held layers by 0.09 eV (5.5%), where the percentages are of those energies' mean size. Its outer atoms shift off their symmetric places, in patterns that lie within 0.02 eV a cell of one another. The film is taken to be this form of the crystal, though it may grow in another, or be amorphous.", "method": "Plane-wave PAW DFT in our DFT code. rev-vdW-DF2 made the structures and vibrations, from starts that learned potentials proposed, and r²SCAN+rVV10, optB88-vdW and RPBE are single points on those structures. optB88-vdW is close kin to rev-vdW-DF2, so their agreement shows little, and RPBE has no dispersion, so it binds large fragments too weakly. A star marks what is adsorbed. Each fragment is alone in its cell on a clean face, where a film that grows is crowded and rough. Energies are electronic, with no zero-point energy unless they say so. The slab is W24Si60, with its lowest 48 atoms held, in a cell of 1.24 nm² by 27.5 Å, with a dipole correction. Its k-mesh is 2×2 shifted for structures and 3×3 for energies, which are extrapolated from a Gaussian smearing of 0.2 eV. Each energy had a search for lower electronic states. rev-vdW-DF2's also tested for a magnet, and the other methods have spin only where it found one. Wavenumbers are with the slab held still, so by the reduced mass the stretch of a bond to one of its atoms is too low, by up to about half where that atom is much the lighter. Reactants and products are each at their lowest found, and apart, from runs that aren't among those timed here. For a metal complex that any cycle doses, a whole silane, H2, O2, O3 and N2O, that is only among the forms in which it lands from the gas. Free molecules and solids were relaxed in rev-vdW-DF2 too, in cells and meshes of their own, and each method has one cutoff for them and the slab. Atoms count as bonded within 1.22 times the sum of their covalent radii plus 0.1 Å, and hollows of different stacking aren't told apart.", "search": "The learned potential PET-MAD began 18 scans and 40 guesses with the bonds half made, and refined the lowest, which it also tried at 24 other places. Another learned potential climbed from 32 copies of the lowest tops. DFT tried 3 of the lowest paths, and a lower one may exist. Moves between sites and conformers are taken to be faster than the step. One calculator jumped between all these structures, which is the likely cause of any warning on its trajectory's energy.", "known_errors": ["Against 15 barriers of small molecules on Ru, Rh, Ir and NiAl, derived from measurements (three are those of functionals that match molecular beams, one of them RPBE), the mean absolute error was 0.41 eV (46% of the mean size) in rev-vdW-DF2, 0.50 (55%) in r²SCAN+rVV10, 0.35 (39%) in optB88-vdW and 0.16 (18%) in RPBE. On average rev-vdW-DF2 put the 7 from the gas 0.56 eV (77%) too low, the 5 splittings on the surface 0.29 eV (31%) too low and the 3 recombinations 0.28 eV (22%) too high. In rev-vdW-DF2, 29 differences between them of over 0.2 eV (0.87 on average) were 58% off, and 86% had the right sign. So rev-vdW-DF2 missed our pass mark (0.2 eV and 25%, with differences under 50% off and 85% right in sign). RPBE met it. Trends between faces are barely tested. No measured case had a halogen, a precursor or a large ligand, or was on Mo or a silicide.", "In all 26 whole reactions that were checked against tabulated enthalpies (of metal halides, carbonyls and RuO₄), all four methods put the way from the gaseous precursor to the film too far uphill, by a mean 1.6 to 1.9 eV a molecule (47% to 57% of the mean size). Their spread doesn't show this error, and how it's shared among the steps is unknown.", "A random 162 steps were searched again on PET-MAD alone, about three times as hard and from another seed. In rev-vdW-DF2 its top was over 0.1 eV lower (about 14% of a typical barrier) in 24, and that much higher in 11. Only 10 of the lower ones were converged saddles that lead to the products, and those were at most 0.5 eV lower.", "As a test of the program alone, VASP made r²SCAN+rVV10 single points on the same structures for 1099 steps of smaller fragments without spin. Its barriers differed from our DFT code's by a mean 0.004 eV (0.6% of their mean size), and by at most 0.03."], "outcome": "The top is a saddle that was converged on DFT's forces, with a negative curvature along its mode. DFT relaxations from its two sides gave the structures before and after it. Those could stop at 0.05 eV/Å, so either may be a shelf and no true minimum.", "top_above_the_reactants_eV": {"rev-vdW-DF2": 0.11, "r²SCAN+rVV10": 0.05, "optB88-vdW": 0.17, "RPBE": 0.04, "range": "0.13 eV, of values near zero (0.12 eV without RPBE)"}, "top_above_the_free_molecule_eV": {"rev-vdW-DF2": -0.48, "r²SCAN+rVV10": -0.55, "optB88-vdW": -0.56, "RPBE": 0.41, "range": "0.97 eV, 194% of their mean size (0.08 eV without RPBE)", "signs": "differ, but only by RPBE's"}, "reaction_energy_eV": {"rev-vdW-DF2": -2.03, "r²SCAN+rVV10": -2.24, "optB88-vdW": -1.77, "RPBE": -1.31, "range": "0.93 eV, 51% of their mean size (0.47 eV without RPBE)", "signs": "agree"}, "rates": {"about": "By transition-state theory, at kT/h over the highest in free energy of the top and the two sides, with no tunnelling, diffusion or count of equivalent paths. Where two fragments meet, a constant is per site, and is to be multiplied by both coverages. The adsorbate's atoms vibrate harmonically on a rigid slab, with imaginary modes and those under 50 cm⁻¹ raised to that, which understates the entropy of what is loosely bound.", "°C": [200, 300, 400], "forward": {"rev-vdW-DF2_zero_point_change_to_the_top_eV": -0.03, "rev-vdW-DF2_prefactor_over_the_top_at_300_°C_per_s": "4.3e+12", "log10_rate_constant_per_s": {"rev-vdW-DF2": [11.7, 11.9, 12.0], "r²SCAN+rVV10": [12.3, 12.4, 12.5], "optB88-vdW": [11.1, 11.4, 11.6], "RPBE": [12.5, 12.5, 12.6], "range": [1.4, 1.1, 1.0], "range_without_RPBE": [1.2, 1.0, 0.9]}}, "backward": {"rev-vdW-DF2_zero_point_change_to_the_top_eV": -0.06, "rev-vdW-DF2_prefactor_over_the_top_at_300_°C_per_s": "1.5e+14", "log10_rate_constant_per_s": {"rev-vdW-DF2": [-8.2, -4.2, -1.4], "r²SCAN+rVV10": [-9.7, -5.5, -2.5], "optB88-vdW": [-6.0, -2.4, 0.2], "RPBE": [0.3, 2.8, 4.6], "range": [10.0, 8.3, 7.1], "range_without_RPBE": [3.7, 3.1, 2.7]}}, "from_the_gas": {"about": "Of an ideal gas that is trapped at every collision, and then either leaves or takes this step, on 15 sites a nm².", "collisions_per_site_and_s_at_10_Pa": [4900.0, 4400.0, 4100.0], "log10_chance_per_collision": {"rev-vdW-DF2": [-0.1, -0.2, -0.5], "r²SCAN+rVV10": [0.0, -0.1, -0.2], "optB88-vdW": [0.0, -0.1, -0.2], "RPBE": [-8.6, -7.7, -7.0], "range": [8.6, 7.6, 6.8], "range_without_RPBE": [0.1, 0.1, 0.3]}}}, "in_rev-vdW-DF2": {"apart": {"W(CH3)6*": "no bond to the slab", "W(CH3)5*": "W to 3 Si and 1 W; C to 1 Si (×2)", "CH3*": "C to 1 Si"}, "along_the_path": {"before": {"eV_against_the_top_on_the_structures_mesh": -0.12, "parting_W1–C18_Å": 2.19, "bonded": "no bond to the slab"}, "top": {"eV_against_the_top_on_the_structures_mesh": 0.0, "parting_W1–C18_Å": 2.34, "bonded": "C to 1 Si"}, "after": {"eV_against_the_top_on_the_structures_mesh": -1.72, "parting_W1–C18_Å": 4.58, "bonded": "W to 1 Si; C to 1 Si"}}, "at_the_top": {"bonds_to_the_slab_Å": {"C18–Si(s)": [2.33]}, "own_bonds_Å": {"W1–C2": 2.13, "W1–C6": 2.12, "W1–C10": 2.18, "W1–C14": 2.17, "W1–C18": 2.34, "W1–C22": 2.12}, "bader_charge_e": -0.02, "bader_charges_e": {"W1": 1.96, "C2": -0.37, "C6": -0.4, "C10": -0.29, "C14": -0.29, "C18": -0.45, "C22": -0.37}, "work_function_eV": {"clean": 4.63, "with_it": 3.88}, "largest_move_of_a_slab_atom_Å": 0.06, "wavenumbers_cm-1": "265i 17 21 40 49 64 85 112 124 146 169 196 212 217 222 242 274 298 304 351 356 381 443 466 489 496 531 569 596 619 632 657 671 723 725 739 785 793 866 904 1161 1164 1174 1179 1203 1279 1350 1357 1364 1370 1373 1374 1381 1390 1399 1413 1427 2865 2879 2888 2894 2899 2913 2950 2967 2973 2985 2988 2992 3012 3016 3032 3037 3079 3145", "structure_Å": "W1 0.00 0.00 4.07; C2 -0.41 0.24 6.15; H3 -1.50 0.40 6.24; H4 0.10 1.09 6.62; H5 -0.15 -0.67 6.71; C6 -1.29 1.50 3.34; H7 -2.23 1.32 3.90; H8 -1.53 1.47 2.27; H9 -0.94 2.52 3.59; C10 1.10 -1.64 3.16; H11 2.11 -1.42 2.78; H12 1.20 -2.38 3.97; H13 0.52 -2.11 2.34; C14 1.98 0.28 4.91; H15 2.00 1.37 5.14; H16 2.83 0.05 4.27; H17 2.09 -0.26 5.86; C18 1.18 0.98 2.30; H19 1.00 2.05 2.36; H20 2.22 0.65 2.34; H21 0.46 0.36 1.74; C22 -1.41 -1.58 4.04; H23 -2.30 -1.22 4.59; H24 -1.11 -2.56 4.44; H25 -1.70 -1.71 2.98; Si(s) 1.47 1.18 0.00"}}, "notes": ["W(CH3)6* is taken as it lands from the gas, with no full bond from its W to the slab. A form with one may be much lower, and may be the one in which it lands on another face.", "In RPBE the reactant lies above the free molecule at this structure, so that method's rates here mean little."], "run_times": ["a search for a fragment's poses with the learned potential PET-MAD (109 atoms): 964 s on 16 vCPUs (AMD EPYC).", "a search for a step's saddles with the learned potential PET-MAD (109 atoms): 1,979 s on 16 vCPUs (AMD EPYC).", "rev-vdW-DF2 search for a saddle and its ends in our DFT code, with the learned potential PET-MAD choosing the steps, 2 runs (109 atoms): 918 to 1,346 s each on 16 vCPUs (AMD EPYC).", "rev-vdW-DF2 relaxation of a slab in our DFT code (84 atoms): 26 s on 16 vCPUs (AMD EPYC).", "rev-vdW-DF2 single point on a slab in our DFT code, with a search for lower electronic states, 3 runs (84 to 109 atoms): 15 to 502 s each on 16 vCPUs (AMD EPYC, Intel Xeon).", "r²SCAN+rVV10 single point on a slab in our DFT code, with a search for lower electronic states, 2 runs (84 to 109 atoms): 90 to 240 s each on 16 vCPUs (AMD EPYC).", "optB88-vdW single point on a slab in our DFT code, with a search for lower electronic states, 2 runs (84 to 109 atoms): 30 to 80 s each on 16 vCPUs (AMD EPYC).", "RPBE single point on a slab in our DFT code, with a search for lower electronic states, 2 runs (84 to 109 atoms): 39 to 49 s each on 16 vCPUs (AMD EPYC, Intel Xeon).", "searches for saddles and their ends with a learned potential, and not DFT (109 atoms): 23 s on one shared H100.", "rev-vdW-DF2 force constants of an adsorbate by finite differences in our DFT code, 5 runs (109 atoms): 580 to 642 s each on 16 vCPUs (AMD EPYC)."]}